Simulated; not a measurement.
{"material": "amorphous SiO₂/largely crystalline HfO₂ with an oxide layer of 75% Mg and 25% Li", "family": "dipole layers between amorphous silica and largely crystalline hafnia", "design": {"dopant": "Mg", "codopant": "Li", "share": 25}, "added_cations_1e14_per_cm2": {"Li": 1.81, "Mg": 5.44}, "method": "Learned potentials made this structure. NEP89 quenched the two films, and PET-MAD relaxed them, and then, with every mass set to 25 u, melted the middle of the stack at 5000 K, held it at 3200 K for 4.5 ps, cooled it to 1400 K in 9 ps and then to 100 K, and relaxed it. r²SCAN at 500 eV (PAW, Γ point, dipole correction) then relaxed it for up to 12 steps, towards 0.12 eV/Å. Atoms tagged 0 stayed where the potentials put them, and those tagged 2 moved as one body. The undoped stacks' and crystalline oxides' values were calculated beforehand in the DFT code, with the same PAW files. A threshold shift is the vacuum step of a blank, which is the same stack with a layer of HfO₂, less this stack's.", "check_against_measurements": "This method missed its check: for six elements, differences between mean shifts were 0.32 V off, where 0.25 was allowed and predicting no change gives 0.44. That supports a large change's direction, and not its size. The other quantities are unchecked. No measured shift was compared for Li.", "limits": "There is no silicon channel, gate metal or fixed charge, and the layer was put at the interface by hand. The potentials have no explicit long-range electrostatics. PET-MAD's energies favour large dipoles more than r²SCAN's do, so it probably exaggerates differences between layers. The slab's free faces can set its gap. The melt's height is fixed by an assumed volume for each oxide, which the added thickness mostly repeats.", "note": "This is one small glass. Its step scatters from glass to glass by 0.6 to 1.2 V, depending on the layer, so only the mean of many is a prediction. A state's shares are as the DFT code divides it among the atoms, and another division would give other shares.", "zero_of_the_shifts": "The blank only adds HfO₂ to HfO₂, which should shift nothing, yet its vacuum step lies 0.26 ± 0.05 V from that of the stack with no layer, for an unknown cause. So the zero of these shifts is unsure by about that much, and those from the blank were mostly more negative than the measured ones.", "threshold_shift_of_all_cells_V": {"mean": -0.521, "standard_error": 0.086, "cells": 126, "mean_from_the_stack_with_no_layer": -0.262}, "r2SCAN": {"vacuum_step_hafnia_less_silica_eV": -0.492, "slab_gap_eV": 4.011, "highest_filled_state_shares": {"O": 0.95, "Si": 0.0, "Hf": 0.05, "Mg": 0.0, "Li": 0.0}, "lowest_empty_state_shares": {"O": 0.62, "Si": 0.09, "Hf": 0.15, "Mg": 0.13, "Li": 0.02}, "threshold_shift_V": -0.798, "largest_force_left_eV_per_angstrom": 0.119, "dopants": {"Li": {"effective_coordination_number": 2.85, "oxygen_bond_angstrom": 1.993, "share_of_its_oxygens_on_Si": 0.0, "share_of_its_oxygens_on_Hf": 1.0}, "Mg": {"effective_coordination_number": 4.05, "oxygen_bond_angstrom": 2.012, "share_of_its_oxygens_on_Si": 0.39, "share_of_its_oxygens_on_Hf": 0.67}}, "Si_O_Si_bridges": 45, "oxygens_on_one_Si": 6, "O_O_bonds": 0}, "structure_from_the_learned_potentials": {"cell_angstrom": [10.5, 10.5, 28.0], "elements": "O Si O Si O O O Si Si Si Si O O O O O O O Si O O O O O O O O Si Si O O O Si Si Si Si O O O O O Si O Si Si O O Si O O O Si Si Si O O Si O O O O O O O O O O Si Si O O Si O O O Hf Hf O O O O Hf Hf O O Hf O O O Hf Hf O Hf O O O O O O Hf Hf Hf O Hf Hf O O O O O O O O O Hf Hf Hf O O O O Hf Hf O O O Hf O O Hf O Hf Hf O Hf O O O O Hf O O O O Mg Mg Li O O O O O O Mg Li Mg Mg O Mg", "tags": "000111001000100001110011001000101100001100001110000111111100111110111110122111221122221221111121112222111211111111122221222222111121212122122222111111111111111", "positions_angstrom": [[5.39, 8.342, 5.808], [2.246, 3.444, 5.892], [2.34, 6.485, 7.876], [3.553, 9.001, 10.808], [9.05, 5.236, 10.665], [6.397, 9.184, 12.861], [1.194, 2.421, 5.174], [0.856, 8.887, 6.39], [7.736, 4.45, 10.091], [4.861, 2.137, 6.506], [2.404, 6.354, 6.247], [0.125, 1.775, 7.499], [9.631, 9.545, 10.512], [1.341, 10.381, 5.952], [5.27, 7.155, 8.123], [6.27, 3.005, 6.518], [5.158, 4.375, 8.366], [3.189, 3.653, 9.822], [1.958, 1.171, 11.065], [5.494, 6.745, 12.813], [3.773, 2.955, 5.599], [7.704, 4.504, 8.402], [8.878, 10.263, 12.895], [2.871, 3.935, 14.57], [3.962, 6.274, 5.878], [1.108, 8.76, 7.988], [2.467, 8.088, 10.075], [6.443, 4.4, 7.371], [5.823, 9.786, 6.421], [7.312, 9.922, 5.832], [7.33, 0.39, 10.112], [1.628, 7.661, 5.652], [5.403, 5.216, 12.263], [6.879, 1.759, 10.861], [0.986, 2.712, 8.479], [5.941, 8.342, 8.979], [6.418, 5.698, 6.379], [5.719, 9.681, 8.05], [3.118, 0.07, 10.822], [0.508, 8.762, 12.946], [4.353, 1.982, 8.057], [0.433, 1.247, 5.996], [5.031, 0.62, 5.948], [8.786, 10.09, 6.385], [10.19, 9.835, 12.051], [5.023, 8.634, 10.279], [3.666, 8.621, 12.39], [1.553, 7.498, 8.889], [9.752, 8.802, 6.122], [9.444, 0.815, 5.533], [1.853, 4.984, 5.556], [2.706, 3.993, 11.31], [0.092, 5.119, 10.192], [5.107, 8.259, 13.204], [0.736, 0.611, 11.939], [2.562, 2.445, 12.02], [7.654, 9.696, 13.786], [5.456, 2.394, 10.302], [0.121, 3.906, 9.126], [8.699, 10.322, 8.001], [7.513, 8.354, 9.383], [6.439, 5.036, 10.976], [6.78, 1.555, 12.391], [0.432, 6.585, 9.603], [1.469, 1.722, 9.66], [2.088, 3.343, 7.49], [1.234, 4.704, 11.339], [8.342, 9.798, 9.507], [4.567, 3.104, 9.172], [7.971, 2.898, 10.432], [7.186, 0.271, 14.893], [5.295, 6.881, 6.521], [8.305, 8.649, 18.367], [7.759, 0.529, 22.822], [7.43, 9.279, 21.009], [2.179, 4.03, 17.689], [8.035, 7.833, 16.625], [2.545, 0.298, 15.116], [10.199, 0.534, 22.771], [4.902, 9.286, 20.812], [6.046, 9.504, 16.989], [2.146, 0.476, 17.115], [1.068, 4.029, 21.297], [2.508, 4.028, 22.824], [4.949, 7.534, 22.771], [8.904, 5.779, 22.397], [10.121, 5.69, 14.04], [7.758, 4.029, 22.826], [2.181, 2.279, 21.01], [10.175, 2.248, 18.696], [4.716, 5.666, 18.707], [1.001, 5.272, 16.547], [1.409, 5.42, 14.673], [6.047, 0.511, 19.22], [2.509, 0.528, 22.823], [7.23, 3.583, 15.331], [9.022, 0.717, 18.154], [0.907, 0.536, 19.197], [7.431, 2.281, 21.01], [3.653, 5.779, 22.398], [3.654, 9.278, 22.397], [6.318, 4.031, 21.299], [0.74, 7.687, 19.021], [7.247, 4.077, 17.287], [10.077, 9.438, 18.708], [2.181, 9.279, 21.009], [4.542, 8.682, 14.636], [5.588, 7.482, 19.03], [3.609, 3.938, 19.125], [0.876, 3.972, 19.188], [6.174, 4.12, 19.136], [3.155, 8.865, 17.469], [7.752, 5.943, 16.698], [1.049, 2.255, 17.173], [4.808, 2.285, 18.671], [1.067, 0.529, 21.298], [8.904, 2.28, 22.399], [10.199, 4.035, 22.768], [10.153, 2.286, 20.813], [6.223, 2.225, 17.24], [7.759, 7.529, 22.823], [1.068, 7.53, 21.295], [8.904, 9.279, 22.398], [2.508, 7.528, 22.822], [10.152, 9.288, 20.812], [10.152, 5.788, 20.812], [4.831, 9.338, 18.578], [5.262, 4.965, 16.844], [0.752, 9.572, 17.033], [4.858, 3.649, 15.353], [2.181, 5.778, 21.009], [1.565, 7.536, 17.179], [6.318, 7.529, 21.298], [2.934, 6.095, 17.868], [6.318, 0.529, 21.297], [3.598, 2.744, 16.881], [7.431, 5.778, 21.011], [10.2, 7.534, 22.768], [3.639, 0.635, 18.472], [3.654, 2.278, 22.399], [4.903, 2.285, 20.815], [4.948, 4.033, 22.77], [4.949, 0.531, 22.77], [4.902, 5.788, 20.814], [7.208, 0.499, 17.612], [2.969, 1.933, 14.091], [8.414, 5.05, 14.758], [4.877, 1.772, 14.652], [3.801, 5.011, 11.883], [8.939, 3.722, 18.203], [8.199, 8.368, 14.594], [9.973, 7.578, 16.41], [1.83, 7.335, 14.983], [6.854, 2.074, 14.138], [9.93, 5.33, 18.967], [2.492, 8.999, 14.125], [10.106, 7.682, 14.37], [5.604, 4.239, 13.503], [5.229, 10.387, 15.366]]}, "structure_after_r2SCAN": {"cell_angstrom": [10.5, 10.5, 28.0], "elements": "O Si O Si O O O Si Si Si Si O O O O O O O Si O O O O O O O O Si Si O O O Si Si Si Si O O O O O Si O Si Si O O Si O O O Si Si Si O O Si O O O O O O O O O O Si Si O O Si O O O Hf Hf O O O O Hf Hf O O Hf O O O Hf Hf O Hf O O O O O O Hf Hf Hf O Hf Hf O O O O O O O O O Hf Hf Hf O O O O Hf Hf O O O Hf O O Hf O Hf Hf O Hf O O O O Hf O O O O Mg Mg Li O O O O O O Mg Li Mg Mg O Mg", "tags": "000111001000100001110011001000101100001100001110000111111100111110111110122111221122221221111121112222111211111111122221222222111121212122122222111111111111111", "positions_angstrom": [[5.39, 8.342, 5.808], [2.246, 3.444, 5.892], [2.34, 6.485, 7.876], [3.558, 9.001, 10.801], [9.056, 5.228, 10.66], [6.4, 9.161, 12.795], [1.194, 2.421, 5.174], [0.856, 8.887, 6.39], [7.75, 4.434, 10.088], [4.861, 2.137, 6.506], [2.404, 6.354, 6.247], [0.125, 1.775, 7.499], [9.643, 9.506, 10.475], [1.341, 10.381, 5.952], [5.27, 7.155, 8.123], [6.27, 3.005, 6.518], [5.158, 4.375, 8.366], [3.202, 3.624, 9.827], [1.952, 1.153, 11.052], [5.512, 6.723, 12.743], [3.773, 2.955, 5.599], [7.704, 4.504, 8.402], [8.894, 10.215, 12.864], [2.876, 3.873, 14.53], [3.962, 6.274, 5.878], [1.108, 8.76, 7.988], [2.472, 8.092, 10.064], [6.443, 4.4, 7.371], [5.823, 9.786, 6.421], [7.312, 9.922, 5.832], [7.337, 0.367, 10.095], [1.628, 7.661, 5.652], [5.417, 5.18, 12.254], [6.915, 1.744, 10.84], [0.986, 2.712, 8.479], [5.941, 8.342, 8.979], [6.418, 5.698, 6.379], [5.719, 9.681, 8.05], [3.129, 0.069, 10.802], [0.504, 8.672, 12.866], [4.353, 1.982, 8.057], [0.433, 1.247, 5.996], [5.031, 0.62, 5.948], [8.786, 10.09, 6.385], [10.198, 9.778, 12.017], [5.025, 8.634, 10.271], [3.675, 8.603, 12.373], [1.553, 7.498, 8.889], [9.752, 8.802, 6.122], [9.444, 0.815, 5.533], [1.853, 4.984, 5.556], [2.714, 3.965, 11.314], [0.099, 5.116, 10.196], [5.128, 8.225, 13.161], [0.74, 0.557, 11.911], [2.54, 2.42, 12.009], [7.662, 9.634, 13.739], [5.488, 2.378, 10.288], [0.121, 3.906, 9.126], [8.699, 10.322, 8.001], [7.515, 8.338, 9.359], [6.445, 4.99, 10.962], [6.855, 1.546, 12.368], [0.433, 6.58, 9.595], [1.467, 1.711, 9.648], [2.088, 3.343, 7.49], [1.25, 4.693, 11.324], [8.349, 9.777, 9.498], [4.583, 3.095, 9.179], [8.005, 2.876, 10.392], [7.186, 0.184, 14.862], [5.295, 6.881, 6.521], [8.268, 8.548, 18.269], [7.688, 0.434, 22.78], [7.36, 9.184, 20.967], [2.139, 3.931, 17.643], [8.031, 7.721, 16.537], [2.549, 0.198, 15.107], [10.128, 0.439, 22.729], [4.831, 9.19, 20.77], [5.981, 9.436, 16.951], [2.089, 0.352, 17.108], [0.997, 3.934, 21.255], [2.437, 3.933, 22.782], [4.878, 7.438, 22.729], [8.833, 5.684, 22.355], [10.134, 5.585, 13.958], [7.688, 3.934, 22.784], [2.11, 2.184, 20.968], [10.139, 2.154, 18.654], [4.663, 5.576, 18.673], [0.99, 5.175, 16.476], [1.411, 5.342, 14.613], [5.998, 0.425, 19.173], [2.438, 0.433, 22.782], [7.228, 3.493, 15.322], [8.976, 0.626, 18.131], [0.867, 0.434, 19.145], [7.36, 2.185, 20.968], [3.582, 5.683, 22.356], [3.583, 9.182, 22.355], [6.247, 3.935, 21.257], [0.669, 7.576, 18.97], [7.222, 3.996, 17.272], [10.021, 9.341, 18.674], [2.11, 9.184, 20.967], [4.577, 8.607, 14.607], [5.542, 7.387, 18.994], [3.561, 3.839, 19.076], [0.837, 3.875, 19.138], [6.125, 4.023, 19.096], [3.098, 8.765, 17.448], [7.742, 5.841, 16.64], [1.015, 2.147, 17.131], [4.766, 2.193, 18.626], [0.996, 0.434, 21.256], [8.834, 2.184, 22.357], [10.128, 3.939, 22.726], [10.082, 2.191, 20.771], [6.182, 2.146, 17.187], [7.688, 7.434, 22.781], [0.998, 7.434, 21.254], [8.833, 9.184, 22.356], [2.437, 7.432, 22.78], [10.082, 9.193, 20.77], [10.081, 5.693, 20.77], [4.786, 9.243, 18.536], [5.242, 4.897, 16.816], [0.691, 9.454, 16.992], [4.87, 3.57, 15.333], [2.11, 5.682, 20.967], [1.521, 7.425, 17.145], [6.247, 7.434, 21.256], [2.882, 6.0, 17.85], [6.247, 0.433, 21.255], [3.576, 2.656, 16.826], [7.36, 5.683, 20.969], [10.129, 7.439, 22.726], [3.599, 0.544, 18.424], [3.583, 2.183, 22.357], [4.832, 2.19, 20.773], [4.878, 3.938, 22.728], [4.878, 0.436, 22.728], [4.831, 5.693, 20.772], [7.169, 0.413, 17.572], [2.946, 1.863, 14.13], [8.447, 4.941, 14.758], [4.878, 1.702, 14.59], [3.813, 4.977, 11.879], [8.906, 3.63, 18.175], [8.188, 8.28, 14.506], [9.95, 7.451, 16.316], [1.821, 7.255, 14.935], [6.866, 1.994, 14.133], [9.896, 5.234, 18.928], [2.521, 8.914, 14.135], [10.103, 7.58, 14.286], [5.624, 4.222, 13.5], [5.211, 10.334, 15.34]]}, "run_times": ["melt and quench of 2 cells with the learned potential PET-MAD, 64 runs (159 atoms): 2,486 to 4,878 s each on 4 vCPUs (AMD EPYC, Intel Xeon).", "r²SCAN relaxation, 127 runs (159 atoms): 87 to 1,360 s each on 16 vCPUs (AMD EPYC, Intel Xeon).", "HSE06 single point, 4 runs (159 atoms): 569 to 758 s each on 16 vCPUs (Intel Xeon)."]}